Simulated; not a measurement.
{"film": "amorphous In–Ga–Zn oxide (In:Ga:Zn = 1:1:2)", "defect": "an oxygen vacancy", "method": "Plane-wave PAW DFT in VASP 6.6.1, with the potentials In_d, Ga_d_GW, Zn, O and H, at 450 eV, in a periodic amorphous cell of about 72 metal atoms, made self-consistent at the one k-point (¼, ¼, ¼). Each run begins with a rough one in PBEsol, which in a charged cell gives a BRMIX warning, as it starts from neutral atoms. Every run is a single point at a structure that r²SCAN relaxed in our DFT code, in a cell that a learned potential had quenched. A defect's structure is a minimum from a search about one site. It needn't be the lowest there, nor its charge the stable one. The cell has one defect for about 100 O, and a uniform background cancels any charge. Its O are matched to the perfect film's by the least movement, which also names any vacant site, and a distance from the defect is from the nearest of that site and its H. r²SCAN and LAK are meta-GGAs, and HSE06 is a screened hybrid. A hyperfine coupling, as ESR or ENDOR sees it, is between the cell's one unpaired electron and a nucleus, with the atoms at rest, scalar relativity and no spin–orbit coupling. It has an isotropic (Fermi contact) part and a dipolar one, and its principal values include both. The core's polarisation is included for O, and left out for the metals. The nuclear g-factors are 5.586 for ¹H, −0.758 for ¹⁷O, 1.231 for ¹¹⁵In, 1.344 for ⁶⁹Ga and 0.350 for ⁶⁷Zn, from PySCF's table. An atom's spin is that within its own sphere, so the atoms' spins add up to less than one, and H's small sphere holds only about 37% of a neutral H atom's. The spread is the share of the atoms over which the spin lies, by the participation ratio of their spins' sizes. The pattern's standard deviation is that in field of all the ESR lines together, resolved splittings included, from the couplings of all the cell's In, Ga and H, taken as those isotopes, over all directions, at a g of 2 and in a much greater field. It isn't one line's width, and where one nucleus gives most of it, ESR may see separate lines. In, Ga and Zn count as bonded to O within 2.65, 2.35 and 2.5 Å, and to H within 2.45, 2.2 and 2.25, and H to O within 1.3.", "film's_making": "The film is modelled by 8 cubic, periodic and stoichiometric cells of 162 atoms, with no surface and no hydrogen of their own. A learned potential cooled each from a melt, at 30 K/ps from 1,900 to 700 K, at no pressure. Most compositions were cooled more slowly, but those like this one then tend to crystallise. r²SCAN relaxed the cells to zero pressure, though a cube keeps a shear stress of about 1 GPa, and aged them: it put a vacancy (neutral, and +2) or a proton at each O, or a hydride beside each metal atom, relaxed, undid that and relaxed again, and kept any form that was over 0.04 eV lower with no O–O or metal–metal bond. A wider search can still find lower ones. A sputtered or ALD film isn't made so, and its structure may differ.", "known_errors": "Such a form is almost never the stable one, and many sites have none. Of about 2,100, 99% lay over the mean of the two neighbouring charges in HSE06, and a neutral H atom by 1.7 to 3.2 eV. In eight small radicals in r²SCAN, each element's largest principal values were on average within 3% of those of PySCF with all electrons. In another, whose spin lies in a p orbital of O, r²SCAN's isotropic part there was 50% too large, and HSE06's 4%. At a Zn with spin in its d shell, the core's term that is left out can exceed the isotropic coupling. In six defects' cells in r²SCAN, four k-points moved the largest isotropic coupling by at most 3%, though in three the gap closed, so a larger cell, which wasn't tried, might not hold the electron so. LAK's and HSE06's values are at r²SCAN's structure, and would differ at their own. No second code has repeated a film.", "lab_check": "Against the largest principal values at ten nuclei, of interstitial Zn in ZnSe, H in CaF₂, muonium in MgO and the radicals ZnH, GaO and InO, HSE06's median miss was 5%, with eight within 30%, which passes our bars of 15% and three quarters. r²SCAN's was 5%, and LAK's 6%. But the only Ga and In among them, in GaO and InO, were 46 and 68% too small in HSE06, 30 and 44% in r²SCAN, and 10 and 12% in LAK. We found no measured coupling of a vacancy, or in a film.", "series": "Hyperfine couplings: oxygen vacancies in amorphous In–Ga–Zn oxide (In:Ga:Zn = 1:1:2)", "cell": {"name": "cell 4, site 83", "atoms_with_no_defect": "In18 Ga18 Zn36 O90", "side_Å": 12.73, "film's_density_g/cm³": 5.67}, "charge": "+1", "metals_about_the_vacant_site_in_the_perfect_film": "InGa2", "atoms_within_4_Å_of_the_defect_or_described_below,_by_their_numbers_in_this_cell,_xyz_in_Å": "the vacant site: 0.00 0.00 0.00; Ga 30: 1.09 0.82 -1.19; Ga 25: -1.26 0.95 0.89; In 10: 1.75 -1.31 0.81; O 156: 2.20 -0.59 -1.11; O 119: -2.07 -0.58 1.52; O 152: 0.21 0.81 -2.74; O 150: -0.45 2.11 2.05; O 115: -2.77 -0.02 -1.22; O 133: 0.80 -2.86 -0.71; O 92: 1.85 2.35 -0.62; Zn 47: -0.93 -2.56 -1.48; O 78: 0.54 -2.14 2.23; O 83: -2.34 2.23 0.15; O 87: 2.70 0.51 1.72; Ga 22: -3.20 -1.22 0.08; Ga 21: -1.20 -1.72 2.73; O 95: -2.25 -2.78 -0.12; Zn 64: 2.78 2.38 1.27; Zn 49: -0.62 2.50 -2.99; In 7: 4.12 -0.95 -1.93", "about_this_form": ["A wider search in r²SCAN has since found a lower form at this site and charge.", "The perfect film here is a lower form of the cell, to which the search for this defect led."], "electrons": "one more than O²⁻, OH⁻, H⁻ and H₂ need", "spin's_spread": {"r²SCAN": 0.066, "LAK": 0.067, "HSE06": 0.058}, "atom_with_the_most_spin_in_its_sphere": {"r²SCAN": "Ga 25", "LAK": "Ga 25", "HSE06": "Ga 25"}, "nuclei,_which_are_any_H_and_the_atoms_with_the_most_spin_or_contact_density": [{"nucleus": "⁶⁹Ga of atom 25", "neighbours": "O at 1.83, 1.83 and 1.85 Å; nearest metal Zn at 2.88 Å", "from_the_defect_Å": 1.82, "in_the_perfect_film": "O at 1.84, 1.84, 1.85 and 1.87 Å; nearest metal Zn at 2.88 Å", "moved_from_there_Å": 0.13, "spin_in_s,_p_and_d": {"r²SCAN": "0.046 0.068 0.012", "LAK": "0.045 0.065 0.012", "HSE06": "0.046 0.071 0.013"}, "isotropic_coupling_MHz": {"r²SCAN": 873, "LAK": 860, "HSE06": 858}, "principal_values_MHz": {"r²SCAN": [823, 827, 969], "LAK": [807, 810, 962], "HSE06": [807, 810, 957]}}, {"nucleus": "⁶⁹Ga of atom 30", "neighbours": "O at 1.78, 1.80 and 1.81 Å; nearest metal In at 2.99 Å", "from_the_defect_Å": 1.8, "in_the_perfect_film": "O at 1.80, 1.81, 1.83 and 1.87 Å; nearest metal In at 2.89 Å", "moved_from_there_Å": 0.13, "spin_in_s,_p_and_d": {"r²SCAN": "0.023 0.053 0.016", "LAK": "0.022 0.051 0.016", "HSE06": "0.024 0.056 0.017"}, "isotropic_coupling_MHz": {"r²SCAN": 422, "LAK": 405, "HSE06": 430}, "principal_values_MHz": {"r²SCAN": [379, 382, 504], "LAK": [360, 362, 494], "HSE06": [386, 389, 514]}}, {"nucleus": "¹⁷O of atom 152", "neighbours_(and_how_many_O_each_metal_has)": "Ga at 1.78 Å (3 O), Zn at 1.90 Å (4 O), In at 2.10 Å (5 O)", "from_the_defect_Å": 2.86, "in_the_perfect_film": "Ga at 1.80 Å (4 O), Zn at 1.88 Å (4 O), In at 2.08 Å (5 O)", "moved_from_there_Å": 0.24, "spin_in_s,_p_and_d": {"r²SCAN": "0.003 0.046 0.000", "LAK": "0.003 0.048 0.000", "HSE06": "0.003 0.042 0.000"}, "isotropic_coupling_MHz": {"r²SCAN": -24.9, "LAK": -26.7, "HSE06": -24.4}, "principal_values_MHz": {"r²SCAN": [-15.4, -15.7, -43.7], "LAK": [-17.1, -17.7, -45.4], "HSE06": [-15.5, -15.6, -42.1]}}, {"nucleus": "¹⁷O of atom 92", "neighbours_(and_how_many_O_each_metal_has)": "Ga at 1.81 Å (3 O), Zn at 1.99 Å (4 O), Zn at 2.11 Å (4 O), In at 2.30 Å (6 O)", "from_the_defect_Å": 3.06, "in_the_perfect_film": "Ga at 1.83 Å (4 O), Zn at 1.99 Å (4 O), Zn at 2.11 Å (4 O), In at 2.25 Å (6 O)", "moved_from_there_Å": 0.08, "spin_in_s,_p_and_d": {"r²SCAN": "0.003 0.045 0.000", "LAK": "0.003 0.048 0.000", "HSE06": "0.003 0.042 0.000"}, "isotropic_coupling_MHz": {"r²SCAN": -24.7, "LAK": -26.8, "HSE06": -24.2}, "principal_values_MHz": {"r²SCAN": [-15.4, -15.6, -43.1], "LAK": [-17.5, -17.9, -45.0], "HSE06": [-15.4, -15.5, -41.7]}}, {"nucleus": "¹¹⁵In of atom 7", "neighbours": "O at 2.05, 2.09, 2.11, 2.14 and 2.18 Å; nearest metal Zn at 3.03 Å", "from_the_defect_Å": 4.65, "in_the_perfect_film": "O at 2.04, 2.06, 2.10, 2.15 and 2.17 Å; nearest metal Zn at 3.01 Å", "moved_from_there_Å": 0.08, "spin_in_s,_p_and_d": {"r²SCAN": "0.002 0.002 0.002", "LAK": "0.002 0.003 0.002", "HSE06": "0.003 0.003 0.002"}, "isotropic_coupling_MHz": {"r²SCAN": 72.5, "LAK": 64.6, "HSE06": 68.9}, "principal_values_MHz": {"r²SCAN": [68.1, 69.4, 79.8], "LAK": [60.2, 61.3, 72.3], "HSE06": [64.6, 65.5, 76.7]}}, {"nucleus": "¹¹⁵In of atom 10", "neighbours": "O at 2.04, 2.10, 2.10, 2.25 and 2.37 Å; nearest metal Ga at 2.97 Å", "from_the_defect_Å": 2.33, "in_the_perfect_film": "O at 2.08, 2.14, 2.17, 2.21, 2.27 and 2.37 Å; nearest metal Ga at 2.89 Å", "moved_from_there_Å": 0.13, "spin_in_s,_p_and_d": {"r²SCAN": "-0.001 0.002 0.006", "LAK": "-0.002 0.001 0.006", "HSE06": "0.000 0.003 0.005"}, "isotropic_coupling_MHz": {"r²SCAN": -22.8, "LAK": -53.8, "HSE06": -8.8}, "principal_values_MHz": {"r²SCAN": [-8.0, -29.0, -31.4], "LAK": [-38.8, -60.2, -62.5], "HSE06": [8.1, -16.3, -18.2]}}], "ESR_pattern's_standard_deviation_mT": {"whole": {"r²SCAN": 39.8, "LAK": 39.3, "HSE06": 39.3}, "without_the_nucleus_that_adds_most": {"r²SCAN": 19.1, "LAK": 18.8, "HSE06": 19.1}}, "run_times": ["r²SCAN single point with spin, and hyperfine couplings, in VASP (161 atoms): 1,969 s on 16 vCPUs (AMD EPYC).", "LAK single point with spin, and hyperfine couplings, in VASP (161 atoms): 1,845 s on 16 vCPUs (AMD EPYC).", "HSE06 single point with spin, and hyperfine couplings, in VASP (161 atoms): 4,205 s on 32 vCPUs (AMD EPYC)."]}